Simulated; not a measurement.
{"formula": "Cd2SeS", "space_group": "P3m1", "property": "point defect", "of": {"defect": "S on Se's site"}, "method": {"name": "r²SCAN+rVV10 supercell at one k-point, searched from several starting structures in PBEsol, corrected for its size, and set against HSE06's band edges", "program": "VASP 6.6.1, with our DFT code for the band edges and the permittivity, and pydefect 0.10.1 for the correction", "known_error": "This sort of defect wasn't checked systematically, but donors' levels deeper than 0.1 eV were 0.4 eV from measured ones on average, and anion vacancies' 0.6 eV; formation energies were 0.5 eV off for Schottky and Frenkel pairs, nearly all in halides, and a like calculation of neutral oxygen vacancies was 0.8 eV off."}, "notes": ["Charges from +2 to −2 were calculated, in a supercell of 48 atoms whose images lie 10.9 Å apart. There, at one mean-value k-point, away from Γ, VASP relaxed 15 defect structures with PBEsol, and then, with r²SCAN+rVV10, the best at each charge that the defect held. A relaxation stops, often at its first step in the second functional, once it is predicted to gain under 4 meV more in the first or 8 meV in the second, and that gain is counted. One that runs out of steps may have up to 50 meV left. The size correction (after Kumagai and Oba) uses a static permittivity of 9.1 to 9.6 by axis.", "An electron that might trap itself beside it wasn't sought. Only the nearest neighbours are listed, so longer bonds may be left out.", "The remaining notes are on the crystal's structure and ground state.", "The gap in r²SCAN+rVV10 is typically 20 to 30% too narrow, by our tests."], "caution": "Some of these results are doubtful; see the notes after them.", "values": {"stable_charges": null, "transition_levels": null, "formation_energy_with_fermi_level_at_valence_band_top_eV": null, "formation_energy_with_fermi_level_in_mid_gap_eV": null}, "structure": {"cell": {"a": 4.227, "c": 6.896}, "sites": [["Cd", "1a", 0, 0, 0], ["Cd", "1b", "1/3", "2/3", 0.4787], ["Se", "1a", 0, 0, 0.6162], ["S", "1b", "1/3", "2/3", 0.111]], "relaxed_in": "r²SCAN+rVV10", "starting_structure": "a calculated one from the Materials Project"}, "ground_state": {"method": "r²SCAN+rVV10", "program": "our DFT code", "energy_above_hull_meV_per_atom": 7, "magnetic_order": "none"}, "notes_on_the_results": {"notes": ["The band edges are HSE06's, by our DFT code, 1.7 eV apart. Aligned by the mean electrostatic potential, HSE06's valence-band top lies 0.30 eV below r²SCAN+rVV10's, and its conduction-band bottom 0.25 eV above r²SCAN+rVV10's, whose gap is 1.18 eV with the supercell's settings. Unless it is said below, a deep level stays put while those edges move, so its depth changes by that edge's shift.", "The defect's levels aren't settled, since at a charge of +2 the whole cell rearranged. Started from the same rearrangement, the perfect supercell gains nothing that matters in PBEsol, so the rearrangement is the defect's own, and reaches too far for this cell.", "The study goes on without counting those runs of the defect, so none of the numbers below is settled. That leaves no calculated state at a charge of +2, though one there may be stable. It may lie far lower, so any formation energy below may be far too high, and any charge beyond those that were calculated is a guess. The states that are counted give no level in the gap.", "At a charge of 0, it has 4 Cd at 2.53 to 2.56 Å, where Se had 4 Cd at 2.62 to 2.65 Å.", "Formation energy, not settled: −0.05 eV with the Fermi level in mid-gap (−0.05 eV at the valence-band top and −0.05 eV at the conduction-band bottom), under the conditions of growth that favour the defect most, with chemical potentials, counted from the elements at 0 K, of −0.12 eV for S and 0.00 eV for Se, in equilibrium with solid CdS from the Materials Project and solid CdSe from the Materials Project. Where the energy is below zero, the defect would form until it had moved the Fermi level. These energies put the crystal 7 meV per atom above its competing phases of other formulas, which is within the functional's error, so it is taken as level with them, which narrows the chemical potentials' range or fixes them.", "At a charge of +2 at least one starting structure didn't settle, or rearranged the whole cell, and is left out.", "These further numbers aren't settled. A state at a charge of +2 isn't counted, since the whole cell rearranged. If it is counted, then by r²SCAN+rVV10's own states, at +2 and 0, the uncounted state at a charge of +2 misses being stable by 1.22 eV."]}, "run_times": {"this_property": ["Our DFT code, r²SCAN single point, 2 runs (4 atoms): 7 s (144 k-points) and 11 s (450 k-points) on 4 vCPUs (AMD EPYC).", "Our DFT code, r²SCAN single point with band energies, 3 runs (4 atoms): from 7 s (144 k-points, bands at 3 k-points) to 11 s (240 k-points, bands at 4 k-points) on 4 vCPUs (AMD EPYC), summing to 28 s.", "Our DFT code, HSE06 single point (4 atoms, 196 k-points): 14 s on 16 vCPUs (AMD EPYC).", "Our DFT code, r²SCAN DFPT Γ-point phonons, permittivity and Born charges with their ground state (4 atoms, 243 k-points, further k-points of its own for the field's response): 39 s on 16 vCPUs (AMD EPYC).", "pydefect, finite-size charge corrections, 13 runs: 2 to 4 s each on 4 vCPUs (AMD EPYC), summing to 39 s.", "Its runs, timed or not, include those on the perfect crystal, and any on an element, but not those behind its hull of competing phases."]}}